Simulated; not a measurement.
{"formula": "MgTiO3", "space_group": "R3c", "property": "core-level shift in X-ray photoemission", "of": {"line": "Ti 2p", "reference": "titanium, in space group 194"}, "method": {"name": "r²SCAN without spin–orbit coupling, with a core electron taken out of one atom in a supercell of 80 atoms, and the valence electrons relaxed (ΔSCF). Our own script subtracts the reference crystal's result", "program": "VASP 6.6.1, with our DFT code and pydefect 0.10.1 for a charged supercell's images", "known_error": "In our tests on 16 lines of oxides with a gap, 11 shifts were 0.4 to 1.5 eV above the measured ones, by 1.1 on average, and the others, which were Ti's and those of the narrow-gap Bi₂O₂Se, were up to 0.8 below them."}, "notes": ["The hole leaves the supercell charged. The screening part includes a correction of +0.47 eV for its periodic images, with the electrons' permittivity of 4.4 to 4.9 that our DFT code gives in r²SCAN.", "Counted from the valence band's top, as the known error's measurements of such crystals are too, a shift tells as much of that top as of the atom's charge. Counted from the Fermi level, as most spectra are, the line would lie higher by up to that top's real distance from the conduction band. The top is r²SCAN's, whose error differs between kinds of state, so a small shift between two crystals with unlike tops may be the functional's.", "A positive shift is a higher binding energy than the reference's. The initial-state part is from the level's depth in the ground state, and the screening part is positive where the hole is screened less well than in the reference. Satellites, vibrations and surfaces are left out.", "The level's depth is from the crystal's own cell, and the screening part from two runs of the supercell with the same settings, with the hole and without. There the hole's atom is a species of its own, and the others may have softer PAW files.", "The reference was calculated at its measured structure.", "The remaining notes are on the crystal's structure and ground state.", "In a wide-gap oxide of Ti, V, Nb, Ta, Mo or W, the gap in r²SCAN is typically 0 to 15% below the measured edge of absorption, by our tests."], "caution": "The crystal's structure or ground state is in some doubt; see the notes after the results.", "values": {"binding_energy_from_the_valence_band_top_eV": 454.92, "binding_energy_shift_eV": 1.12, "initial_state_part_eV": -0.88, "screening_part_eV": 2.0, "counted_from": "the valence band's top", "reference_counted_from": "the Fermi level"}, "structure": {"cell": {"a": 5.069, "c": 13.74}, "sites": [["Mg", "6a", 0, 0, 0], ["Ti", "6a", 0, 0, 0.2141], ["O", "18b", 0.0426, 0.3465, 0.2735]], "relaxed_in": "r²SCAN", "starting_structure": "a calculated one from the Materials Cloud three-dimensional crystals database, as copied in the data set Massive Atomic Diversity"}, "ground_state": {"method": "r²SCAN", "program": "our DFT code", "energy_above_hull_meV_per_atom": 21, "magnetic_order": "none"}, "notes_on_the_results": {"notes": ["The remaining notes are on the crystal's structure and ground state.", "The crystal lies 21 meV per atom above another structure of this formula, a measured one (COD 9003758) in space group R-3."]}, "run_times": {"this_property": ["Our DFT code, r²SCAN DFPT permittivity and Born charges with their ground state (10 atoms, 108 k-points, 108-point k-mesh for the density and further k-points of its own for the field's response): 8 s on 4 vCPUs (AMD EPYC).", "pydefect, image-charge correction: 2 s on 4 vCPUs (AMD EPYC).", "Its runs, timed or not, include those on its reference."]}}